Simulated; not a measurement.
{"material": "amorphous Ga₀.₆Sc₀.₄O₁.₅ on GaN", "family": "amorphous insulators on GaN and silicon carbide", "design": {"channel": "GaN", "host": "Ga", "guest": "Sc", "share": 0.4, "nitrogen": 0}, "what": "one periodic stack of amorphous Ga₀.₆Sc₀.₄O₁.₅ and GaN(0001), with two interfaces", "formula": "Ga150Sc20H18N120O84", "method": "Quenched from the melt with the learned potential PET-MAD, and partly relaxed in r²SCAN with the channel's inner planes held. The barriers use this stack's line-up, HSE06 edges for the channel, and dielectric-dependent PBE0 edges for the vibrating glass. The channel is two mirrored halves, whose backs are capped with hydrogen and face each other across a gap.", "check_against_measurements": {"summary": "Barriers for holes were compared with 18 photoemission values from three groups, mostly of simple oxides on GaN. A change of insulator within one group's values was 0.63 eV off, against 1.03 eV for predicting no change, but among the metal oxides alone it was hardly better than predicting no change. Barriers for electrons failed the same check (1.6 eV off, no better than no change), and oxynitrides, the interface's own dipole and the other properties are unchecked.", "properties": {"barrier for holes": {"bar": "missed, with an error in a change of 0.63 eV, where 0.5 was allowed and predicting no change gives 1.03", "least_change_taken_as_resolved": "0.65 eV"}}, "failed": {"barrier for electrons": "an error in a change of 1.63 eV, against a bar of 0.50 and 1.60 for predicting no change"}}, "known_limit": "Against 12 measured cases on GaN and SiC, ten of this method's conduction edges were within about 0.8 eV, as often high as low. MgO's was about 3 eV too low, and that of an oxide of Al and Ti 1.5 eV too high. So a change in the barrier for electrons between insulators was no better than predicting none.", "caveats": ["By our own rule, a cell is partly crystallised if its cations' strongest Bragg peak is over half a perfect crystal's. Glassy ones have 0.15 to 0.4 of it, and some lie between.", "The hybrid's gaps of these glasses can miss those of real films by about 2 eV either way. Silica's is 9.9 eV against a measured 8.9 (Afanas'ev and Stesmans, 2000), and MgO's barriers on GaN are 2.3 eV for holes and 0.1 for electrons, against a measured 1.2 and 2.8 (Supardan and colleagues, 2019)."], "against_photoemission": "This very pair wasn't compared. In the check's Ga₂O₃ on GaN, the insulator's conduction edge over the channel's valence edge is 0.38 eV below one group's measured value, and the barrier for holes is within 0.1 eV of one group's measured value. This design may miss by another amount.", "quench_ps": 14.1, "partly_crystallised": false, "strongest_bragg_peak_of_the_cations": 0.244, "barriers_ev": {"electrons": 0.868, "holes": 1.329}, "r2scan_gap_at_one_k_point_ev": 2.409, "largest_force_left_ev_angstrom": 0.038, "structure_from_learned_potential": {"lattice_angstrom": [[9.567, 5.524, 0.0], [-9.567, 5.524, 0.0], [0.0, 0.0, 46.286]], "sites_fractional": [["Ga", 0.9999, 0.4989, 0.6057], ["Ga", 0.1648, 0.8319, 0.6066], ["Ga", 0.0001, 0.9967, 0.6058], ["Ga", 0.1654, 0.3316, 0.6049], ["Ga", 0.3309, 0.6658, 0.606], ["Ga", 0.3331, 0.1649, 0.6063], ["Ga", 0.5011, 0.4982, 0.6056], ["Ga", 0.6622, 0.8267, 0.6061], ["Ga", 0.4966, 0.9968, 0.6061], ["Ga", 0.6678, 0.3313, 0.606], ["Ga", 0.8341, 0.6647, 0.6065], ["Ga", 0.8347, 0.1656, 0.6055], ["N", 0.1647, 0.6664, 0.5923], ["N", 0.3306, 0.9978, 0.5926], ["N", 0.1667, 0.1648, 0.5921], ["N", 0.3336, 0.4992, 0.5923], ["N", 0.4976, 0.8316, 0.5922], ["N", 0.5003, 0.3302, 0.5923], ["N", 0.6681, 0.663, 0.592], ["N", 0.8314, 0.9957, 0.5932], ["N", 0.6655, 0.1635, 0.5925], ["N", 0.8332, 0.498, 0.5923], ["N", 0.9991, 0.8307, 0.5921], ["N", 0.9995, 0.3331, 0.5916], ["Ga", 0.1665, 0.6669, 0.5502], ["Ga", 0.3328, 0.9996, 0.5503], ["Ga", 0.1669, 0.1663, 0.55], ["Ga", 0.3336, 0.5001, 0.5501], ["Ga", 0.4997, 0.8332, 0.5502], ["Ga", 0.5, 0.3328, 0.5502], ["Ga", 0.6672, 0.6661, 0.5501], ["Ga", 0.833, 0.9992, 0.5504], ["Ga", 0.6664, 0.1662, 0.5502], ["Ga", 0.8333, 0.4999, 0.5502], ["Ga", 1.0, 0.8327, 0.5502], ["Ga", 0.9999, 0.3335, 0.5498], ["N", 0.0, 0.5, 0.5362], ["N", 0.1667, 0.8333, 0.5362], ["N", 0.0, 0.0, 0.5362], ["N", 0.1667, 0.3333, 0.5362], ["N", 0.3333, 0.6667, 0.5362], ["N", 0.3333, 0.1667, 0.5362], ["N", 0.5, 0.5, 0.5362], ["N", 0.6667, 0.8333, 0.5362], ["N", 0.5, 0.0, 0.5362], ["N", 0.6667, 0.3333, 0.5362], ["N", 0.8333, 0.6667, 0.5362], ["N", 0.8333, 0.1667, 0.5362], ["Ga", 0.0, 0.5, 0.494], ["Ga", 0.1667, 0.8333, 0.494], ["Ga", 0.0, 0.0, 0.494], ["Ga", 0.1667, 0.3333, 0.494], ["Ga", 0.3333, 0.6667, 0.494], ["Ga", 0.3333, 0.1667, 0.494], ["Ga", 0.5, 0.5, 0.494], ["Ga", 0.6667, 0.8333, 0.494], ["Ga", 0.5, 0.0, 0.494], ["Ga", 0.6667, 0.3333, 0.494], ["Ga", 0.8333, 0.6667, 0.494], ["Ga", 0.8333, 0.1667, 0.494], ["N", 0.1667, 0.6667, 0.4801], ["N", 0.3333, 1.0, 0.4801], ["N", 0.1667, 0.1667, 0.4801], ["N", 0.3333, 0.5, 0.4801], ["N", 0.5, 0.8333, 0.4801], ["N", 0.5, 0.3333, 0.4801], ["N", 0.6667, 0.6667, 0.4801], ["N", 0.8333, 1.0, 0.4801], ["N", 0.6667, 0.1667, 0.4801], ["N", 0.8333, 0.5, 0.4801], ["N", 0.0, 0.8333, 0.4801], ["N", 1.0, 0.3333, 0.4801], ["Ga", 0.1667, 0.6667, 0.4378], ["Ga", 0.3333, 1.0, 0.4378], ["Ga", 0.1667, 0.1667, 0.4378], ["Ga", 0.3333, 0.5, 0.4378], ["Ga", 0.5, 0.8333, 0.4378], ["Ga", 0.5, 0.3333, 0.4378], ["Ga", 0.6667, 0.6667, 0.4378], ["Ga", 0.8333, 1.0, 0.4378], ["Ga", 0.6667, 0.1667, 0.4378], ["Ga", 0.8333, 0.5, 0.4378], ["Ga", 0.0, 0.8333, 0.4378], ["Ga", 1.0, 0.3333, 0.4378], ["N", 0.0, 0.5, 0.424], ["N", 0.1667, 0.8333, 0.424], ["N", 0.0, 0.0, 0.424], ["N", 0.1667, 0.3333, 0.424], ["N", 0.3333, 0.6667, 0.424], ["N", 0.3333, 0.1667, 0.424], ["N", 0.5, 0.5, 0.424], ["N", 0.6667, 0.8333, 0.424], ["N", 0.5, 0.0, 0.424], ["N", 0.6667, 0.3333, 0.424], ["N", 0.8333, 0.6667, 0.424], ["N", 0.8333, 0.1667, 0.424], ["Ga", 0.0, 0.5, 0.3817], ["Ga", 0.1667, 0.8333, 0.3817], ["Ga", 0.0, 0.0, 0.3817], ["Ga", 0.1667, 0.3333, 0.3817], ["Ga", 0.3333, 0.6667, 0.3817], ["Ga", 0.3333, 0.1667, 0.3817], ["Ga", 0.5, 0.5, 0.3817], ["Ga", 0.6667, 0.8333, 0.3817], ["Ga", 0.5, 0.0, 0.3817], ["Ga", 0.6667, 0.3333, 0.3817], ["Ga", 0.8333, 0.6667, 0.3817], ["Ga", 0.8333, 0.1667, 0.3817], ["N", 0.1667, 0.6667, 0.3679], ["N", 0.3333, 1.0, 0.3679], ["N", 0.1667, 0.1667, 0.3679], ["N", 0.3333, 0.5, 0.3679], ["N", 0.5, 0.8333, 0.3679], ["N", 0.5, 0.3333, 0.3679], ["N", 0.6667, 0.6667, 0.3679], ["N", 0.8333, 1.0, 0.3679], ["N", 0.6667, 0.1667, 0.3679], ["N", 0.8333, 0.5, 0.3679], ["N", 0.0, 0.8333, 0.3679], ["N", 1.0, 0.3333, 0.3679], ["H", 0.3333, 1.0, 0.3459], ["H", 0.1667, 0.1667, 0.3459], ["H", 0.3333, 0.5, 0.3459], ["H", 0.5, 0.8333, 0.3459], ["H", 0.6667, 0.6667, 0.3459], ["H", 0.6667, 0.1667, 0.3459], ["H", 0.8333, 0.5, 0.3459], ["H", 0.0, 0.8333, 0.3459], ["H", 1.0, 0.3333, 0.3459], ["Ga", 0.9997, 0.4984, 0.0002], ["Ga", 0.1695, 0.8348, 0.0001], ["Ga", 0.0029, 0.9996, 0.0001], ["Ga", 0.1664, 0.3318, 0.9996], ["Ga", 0.3371, 0.6702, 0.0004], ["Ga", 0.3354, 0.1705, 0.9996], ["Ga", 0.503, 0.5017, 0.0005], ["Ga", 0.6731, 0.8377, 0.0007], ["Ga", 0.508, 0.0083, 0.0005], ["Ga", 0.67, 0.339, 0.9992], ["Ga", 0.8377, 0.6667, 0.9997], ["Ga", 0.8387, 0.17, 0.9979], ["N", 0.1687, 0.6666, 0.0134], ["N", 0.3378, 0.004, 0.0133], ["N", 0.1681, 0.1669, 0.0141], ["N", 0.334, 0.5011, 0.0131], ["N", 0.5043, 0.838, 0.0139], ["N", 0.5019, 0.3351, 0.014], ["N", 0.6708, 0.6685, 0.0138], ["N", 0.8381, 0.0046, 0.0134], ["N", 0.6738, 0.1729, 0.013], ["N", 0.8355, 0.5009, 0.0146], ["N", 0.0035, 0.8343, 0.0141], ["N", 0.0018, 0.3331, 0.014], ["Ga", 0.1666, 0.6663, 0.0558], ["Ga", 0.3339, 0.0009, 0.0558], ["Ga", 0.1669, 0.1667, 0.0559], ["Ga", 0.3331, 0.4997, 0.0558], ["Ga", 0.5007, 0.8342, 0.0561], ["Ga", 0.5005, 0.3334, 0.056], ["Ga", 0.6676, 0.6668, 0.0559], ["Ga", 0.8343, 0.0012, 0.0558], ["Ga", 0.6684, 0.1681, 0.0556], ["Ga", 0.8335, 0.5, 0.0561], ["Ga", 0.0003, 0.8333, 0.056], ["Ga", 1.0, 0.3329, 0.0558], ["N", 0.0, 0.5, 0.0699], ["N", 0.1667, 0.8333, 0.0699], ["N", 0.0, 0.0, 0.0699], ["N", 0.1667, 0.3333, 0.0699], ["N", 0.3333, 0.6667, 0.0699], ["N", 0.3333, 0.1667, 0.0699], ["N", 0.5, 0.5, 0.0699], ["N", 0.6667, 0.8333, 0.0699], ["N", 0.5, 0.0, 0.0699], ["N", 0.6667, 0.3333, 0.0699], ["N", 0.8333, 0.6667, 0.0699], ["N", 0.8333, 0.1667, 0.0699], ["Ga", 0.0, 0.5, 0.1122], ["Ga", 0.1667, 0.8333, 0.1122], ["Ga", 0.0, 0.0, 0.1122], ["Ga", 0.1667, 0.3333, 0.1122], ["Ga", 0.3333, 0.6667, 0.1122], ["Ga", 0.3333, 0.1667, 0.1122], ["Ga", 0.5, 0.5, 0.1122], ["Ga", 0.6667, 0.8333, 0.1122], ["Ga", 0.5, 0.0, 0.1122], ["Ga", 0.6667, 0.3333, 0.1122], ["Ga", 0.8333, 0.6667, 0.1122], ["Ga", 0.8333, 0.1667, 0.1122], ["N", 0.1667, 0.6667, 0.1261], ["N", 0.3333, 1.0, 0.1261], ["N", 0.1667, 0.1667, 0.1261], ["N", 0.3333, 0.5, 0.1261], ["N", 0.5, 0.8333, 0.1261], ["N", 0.5, 0.3333, 0.1261], ["N", 0.6667, 0.6667, 0.1261], ["N", 0.8333, 1.0, 0.1261], ["N", 0.6667, 0.1667, 0.1261], ["N", 0.8333, 0.5, 0.1261], ["N", 0.0, 0.8333, 0.1261], ["N", 1.0, 0.3333, 0.1261], ["Ga", 0.1667, 0.6667, 0.1683], ["Ga", 0.3333, 1.0, 0.1683], ["Ga", 0.1667, 0.1667, 0.1683], ["Ga", 0.3333, 0.5, 0.1683], ["Ga", 0.5, 0.8333, 0.1683], ["Ga", 0.5, 0.3333, 0.1683], ["Ga", 0.6667, 0.6667, 0.1683], ["Ga", 0.8333, 1.0, 0.1683], ["Ga", 0.6667, 0.1667, 0.1683], ["Ga", 0.8333, 0.5, 0.1683], ["Ga", 0.0, 0.8333, 0.1683], ["Ga", 1.0, 0.3333, 0.1683], ["N", 0.0, 0.5, 0.1822], ["N", 0.1667, 0.8333, 0.1822], ["N", 0.0, 0.0, 0.1822], ["N", 0.1667, 0.3333, 0.1822], ["N", 0.3333, 0.6667, 0.1822], ["N", 0.3333, 0.1667, 0.1822], ["N", 0.5, 0.5, 0.1822], ["N", 0.6667, 0.8333, 0.1822], ["N", 0.5, 0.0, 0.1822], ["N", 0.6667, 0.3333, 0.1822], ["N", 0.8333, 0.6667, 0.1822], ["N", 0.8333, 0.1667, 0.1822], ["Ga", 0.0, 0.5, 0.2244], ["Ga", 0.1667, 0.8333, 0.2244], ["Ga", 0.0, 0.0, 0.2244], ["Ga", 0.1667, 0.3333, 0.2244], ["Ga", 0.3333, 0.6667, 0.2244], ["Ga", 0.3333, 0.1667, 0.2244], ["Ga", 0.5, 0.5, 0.2244], ["Ga", 0.6667, 0.8333, 0.2244], ["Ga", 0.5, 0.0, 0.2244], ["Ga", 0.6667, 0.3333, 0.2244], ["Ga", 0.8333, 0.6667, 0.2244], ["Ga", 0.8333, 0.1667, 0.2244], ["N", 0.1667, 0.6667, 0.2383], ["N", 0.3333, 1.0, 0.2383], ["N", 0.1667, 0.1667, 0.2383], ["N", 0.3333, 0.5, 0.2383], ["N", 0.5, 0.8333, 0.2383], ["N", 0.5, 0.3333, 0.2383], ["N", 0.6667, 0.6667, 0.2383], ["N", 0.8333, 1.0, 0.2383], ["N", 0.6667, 0.1667, 0.2383], ["N", 0.8333, 0.5, 0.2383], ["N", 0.0, 0.8333, 0.2383], ["N", 1.0, 0.3333, 0.2383], ["H", 0.3333, 1.0, 0.2603], ["H", 0.1667, 0.1667, 0.2603], ["H", 0.3333, 0.5, 0.2603], ["H", 0.5, 0.8333, 0.2603], ["H", 0.6667, 0.6667, 0.2603], ["H", 0.6667, 0.1667, 0.2603], ["H", 0.8333, 0.5, 0.2603], ["H", 0.0, 0.8333, 0.2603], ["H", 1.0, 0.3333, 0.2603], ["O", 0.8385, 0.3189, 0.689], ["Ga", 0.353, 0.8555, 0.9466], ["Ga", 0.9971, 0.829, 0.6678], ["O", 0.2202, 0.3082, 0.8548], ["O", 0.297, 0.0507, 0.861], ["O", 0.5019, 0.975, 0.7351], ["O", 0.6776, 0.2413, 0.7472], ["O", 0.9732, 0.4624, 0.9613], ["O", 0.3021, 0.6423, 0.6452], ["O", 0.3427, 0.8534, 0.9066], ["O", 0.8731, 0.174, 0.7461], ["O", 0.7836, 0.4092, 0.8562], ["O", 0.307, 0.8102, 0.6927], ["O", 0.0111, 0.8538, 0.7973], ["O", 0.8501, 0.82, 0.9124], ["O", 0.8236, 0.6953, 0.8505], ["Sc", 0.1816, 0.9495, 0.8269], ["O", 0.0072, 0.9895, 0.9599], ["O", 0.5279, 0.6745, 0.9077], ["Ga", 0.1718, 0.6586, 0.6711], ["Sc", 0.1562, 0.1328, 0.8808], ["O", 0.3299, 0.3547, 0.6916], ["O", 0.5985, 0.9625, 0.7893], ["Ga", 0.6936, 0.3427, 0.8907], ["O", 0.6883, 0.6697, 0.786], ["Ga", 0.214, 0.2728, 0.8168], ["Sc", 0.6667, 0.123, 0.6698], ["O", 0.6815, 0.475, 0.6936], ["O", 0.1899, 0.0176, 0.9144], ["O", 0.692, 0.973, 0.6939], ["O", 0.8658, 0.8501, 0.6933], ["Ga", 0.5383, 0.8314, 0.7241], ["O", 0.5221, 0.5242, 0.8605], ["Ga", 0.1576, 0.9689, 0.7327], ["O", 0.804, 0.3163, 0.9172], ["O", 0.4567, 0.8828, 0.8486], ["Ga", 0.9204, 0.6011, 0.8452], ["Ga", 0.5006, 0.1545, 0.7301], ["O", 0.595, 0.4095, 0.8039], ["O", 0.8594, 0.6648, 0.6466], ["Ga", 0.8317, 0.4985, 0.6674], ["O", 0.1391, 0.3068, 0.6445], ["O", 0.3163, 0.6127, 0.8692], ["O", 0.1106, 0.4479, 0.9093], ["Ga", 0.8519, 0.8791, 0.8425], ["O", 0.3307, 0.2019, 0.9603], ["Sc", 0.5025, 0.3306, 0.6698], ["O", 0.4901, 0.1463, 0.6905], ["Ga", 0.349, 0.4621, 0.8788], ["O", 0.0359, 0.1976, 0.6976], ["Sc", 0.1507, 0.6244, 0.895], ["O", 0.6697, 0.9967, 0.9109], ["Ga", 0.8464, 0.3125, 0.7276], ["O", 0.5017, 0.5148, 0.9603], ["O", 0.0371, 0.9958, 0.8494], ["O", 0.6155, 0.7747, 0.6436], ["O", 0.3352, 0.3272, 0.9064], ["Ga", 0.6981, 0.8138, 0.6776], ["O", 0.8233, 0.9362, 0.8061], ["Ga", 0.0014, 0.3318, 0.6652], ["O", 0.2433, 0.1259, 0.8045], ["O", 0.8347, 0.1618, 0.9566], ["Ga", 0.6521, 0.8223, 0.7858], ["O", 0.9955, 0.4923, 0.6468], ["Sc", 0.5385, 0.8397, 0.8832], ["Ga", 0.6672, 0.1376, 0.9334], ["O", 0.3326, 0.0642, 0.7514], ["O", 0.8705, 0.6609, 0.9611], ["O", 0.1329, 0.7953, 0.7442], ["Sc", 0.6933, 0.6622, 0.8872], ["Sc", 0.1623, 0.1588, 0.6677], ["O", 0.3655, 0.4095, 0.7957], ["Ga", 0.0007, 0.0167, 0.7874], ["O", 0.1834, 0.5274, 0.8008], ["O", 0.9847, 0.4693, 0.7447], ["O", 0.8356, 0.6213, 0.7462], ["O", 0.675, 0.3399, 0.6465], ["Ga", 0.0047, 0.3352, 0.9386], ["O", 0.8879, 0.5551, 0.8061], ["Ga", 0.1591, 0.1571, 0.9418], ["Sc", 0.2872, 0.6861, 0.8311], ["Sc", 0.7264, 0.3477, 0.8145], ["O", 0.6784, 0.8356, 0.9609], ["O", 0.5383, 0.1611, 0.8053], ["O", 0.108, 0.6755, 0.8527], ["Sc", 0.875, 0.0149, 0.7213], ["O", 0.9889, 0.6384, 0.913], ["Sc", 0.4913, 0.3537, 0.9351], ["Ga", 0.3315, 0.5546, 0.7758], ["O", 0.8389, 0.1786, 0.6454], ["Ga", 0.7179, 0.1268, 0.7718], ["O", 0.1636, 0.484, 0.6887], ["O", 0.5067, 0.3411, 0.7427], ["Ga", 0.486, 0.9851, 0.8164], ["O", 0.1679, 0.9852, 0.6926], ["O", 0.5294, 0.1796, 0.9069], ["O", 0.1885, 0.8365, 0.9603], ["Ga", 0.9934, 0.6291, 0.7303], ["O", 0.4714, 0.6845, 0.8042], ["O", 0.0251, 0.1353, 0.9123], ["Sc", 0.4336, 0.2558, 0.7832], ["O", 0.1643, 0.8283, 0.6477], ["O", 0.1321, 0.2994, 0.9604], ["O", 0.0522, 0.2018, 0.7961], ["Ga", 0.3495, 0.0263, 0.8966], ["Ga", 0.8429, 0.4981, 0.9402], ["O", 0.3683, 0.7013, 0.9597], ["O", 0.4857, 0.4764, 0.6453], ["Ga", 0.3332, 0.966, 0.6717], ["Sc", 0.6387, 0.5329, 0.7297], ["O", 0.5413, 0.6801, 0.701], ["Sc", 0.3888, 0.5531, 0.6694], ["O", 0.2996, 0.8627, 0.8033], ["O", 0.6966, 0.835, 0.8638], ["O", 0.204, 0.4028, 0.7513], ["Sc", 0.5471, 0.548, 0.8181], ["O", 0.4916, 0.0063, 0.6461], ["O", 0.996, 0.6422, 0.6904], ["O", 0.3335, 0.1658, 0.647], ["O", 0.8352, 0.268, 0.7969], ["O", 0.512, 0.019, 0.9594], ["Ga", 0.5212, 0.6808, 0.9465], ["Ga", 0.8627, 0.6825, 0.7848], ["Sc", 0.0299, 0.3614, 0.7787], ["Sc", 0.8346, 0.9771, 0.93], ["O", 0.025, 0.0086, 0.7473], ["O", 0.6768, 0.4827, 0.9094], ["O", 0.6633, 0.3551, 0.9597], ["O", 0.6997, 0.8705, 0.7463], ["Sc", 0.3283, 0.8534, 0.7583], ["Ga", 0.1886, 0.3624, 0.7136], ["O", 0.3851, 0.7066, 0.7498], ["Sc", 0.0111, 0.8152, 0.9332], ["O", 0.0188, 0.9872, 0.6454]]}, "structure_after_r2scan": {"lattice_angstrom": [[9.567, 5.524, 0.0], [-9.567, 5.524, 0.0], [0.0, 0.0, 46.286]], "sites_fractional": [["Ga", 0.9987, 0.5001, 0.606], ["Ga", 0.1646, 0.833, 0.607], ["Ga", 0.9999, 0.9979, 0.606], ["Ga", 0.1639, 0.3327, 0.6051], ["Ga", 0.3299, 0.6672, 0.6064], ["Ga", 0.3324, 0.166, 0.6068], ["Ga", 0.4995, 0.4994, 0.6056], ["Ga", 0.6612, 0.8276, 0.6068], ["Ga", 0.4967, 0.9989, 0.6065], ["Ga", 0.667, 0.3331, 0.6063], ["Ga", 0.834, 0.6664, 0.6068], ["Ga", 0.8337, 0.1668, 0.6061], ["N", 0.1639, 0.6673, 0.5925], ["N", 0.3304, 0.999, 0.5928], ["N", 0.1664, 0.1662, 0.5923], ["N", 0.3322, 0.5007, 0.5924], ["N", 0.4972, 0.8331, 0.5926], ["N", 0.4992, 0.3314, 0.5925], ["N", 0.6675, 0.6646, 0.5923], ["N", 0.8309, 0.997, 0.5936], ["N", 0.6653, 0.1653, 0.5927], ["N", 0.8324, 0.4996, 0.5925], ["N", 0.9994, 0.8319, 0.5923], ["N", 0.9981, 0.334, 0.5918], ["Ga", 0.1663, 0.667, 0.5503], ["Ga", 0.3328, 0.9998, 0.5505], ["Ga", 0.167, 0.1666, 0.5502], ["Ga", 0.3333, 0.5004, 0.5502], ["Ga", 0.4996, 0.8335, 0.5504], ["Ga", 0.4999, 0.3329, 0.5503], ["Ga", 0.6673, 0.6665, 0.5503], ["Ga", 0.8329, 0.9994, 0.5507], ["Ga", 0.6664, 0.1665, 0.5504], ["Ga", 0.8332, 0.5002, 0.5503], ["Ga", 0.0001, 0.8329, 0.5503], ["Ga", 0.9997, 0.3336, 0.5499], ["N", 0.0, 0.5, 0.5362], ["N", 0.1667, 0.8333, 0.5362], ["N", 0.0, 0.0, 0.5362], ["N", 0.1667, 0.3333, 0.5362], ["N", 0.3333, 0.6667, 0.5362], ["N", 0.3333, 0.1667, 0.5362], ["N", 0.5, 0.5, 0.5362], ["N", 0.6667, 0.8333, 0.5362], ["N", 0.5, 0.0, 0.5362], ["N", 0.6667, 0.3333, 0.5362], ["N", 0.8333, 0.6667, 0.5362], ["N", 0.8333, 0.1667, 0.5362], ["Ga", 0.0, 0.5, 0.494], ["Ga", 0.1667, 0.8333, 0.494], ["Ga", 0.0, 0.0, 0.494], ["Ga", 0.1667, 0.3333, 0.494], ["Ga", 0.3333, 0.6667, 0.494], ["Ga", 0.3333, 0.1667, 0.494], ["Ga", 0.5, 0.5, 0.494], ["Ga", 0.6667, 0.8333, 0.494], ["Ga", 0.5, 0.0, 0.494], ["Ga", 0.6667, 0.3333, 0.494], ["Ga", 0.8333, 0.6667, 0.494], ["Ga", 0.8333, 0.1667, 0.494], ["N", 0.1667, 0.6667, 0.4801], ["N", 0.3333, 1.0, 0.4801], ["N", 0.1667, 0.1667, 0.4801], ["N", 0.3333, 0.5, 0.4801], ["N", 0.5, 0.8333, 0.4801], ["N", 0.5, 0.3333, 0.4801], ["N", 0.6667, 0.6667, 0.4801], ["N", 0.8333, 1.0, 0.4801], ["N", 0.6667, 0.1667, 0.4801], ["N", 0.8333, 0.5, 0.4801], ["N", 0.0, 0.8333, 0.4801], ["N", 1.0, 0.3333, 0.4801], ["Ga", 0.1667, 0.6667, 0.4378], ["Ga", 0.3333, 1.0, 0.4378], ["Ga", 0.1667, 0.1667, 0.4378], ["Ga", 0.3333, 0.5, 0.4378], ["Ga", 0.5, 0.8333, 0.4378], ["Ga", 0.5, 0.3333, 0.4378], ["Ga", 0.6667, 0.6667, 0.4378], ["Ga", 0.8333, 1.0, 0.4378], ["Ga", 0.6667, 0.1667, 0.4378], ["Ga", 0.8333, 0.5, 0.4378], ["Ga", 0.0, 0.8333, 0.4378], ["Ga", 1.0, 0.3333, 0.4378], ["N", 0.0, 0.5, 0.424], ["N", 0.1667, 0.8333, 0.424], ["N", 0.0, 0.0, 0.424], ["N", 0.1667, 0.3333, 0.424], ["N", 0.3333, 0.6667, 0.424], ["N", 0.3333, 0.1667, 0.424], ["N", 0.5, 0.5, 0.424], ["N", 0.6667, 0.8333, 0.424], ["N", 0.5, 0.0, 0.424], ["N", 0.6667, 0.3333, 0.424], ["N", 0.8333, 0.6667, 0.424], ["N", 0.8333, 0.1667, 0.424], ["Ga", 0.0, 0.5, 0.3817], ["Ga", 0.1667, 0.8333, 0.3817], ["Ga", 0.0, 0.0, 0.3817], ["Ga", 0.1667, 0.3333, 0.3817], ["Ga", 0.3333, 0.6667, 0.3817], ["Ga", 0.3333, 0.1667, 0.3817], ["Ga", 0.5, 0.5, 0.3817], ["Ga", 0.6667, 0.8333, 0.3817], ["Ga", 0.5, 0.0, 0.3817], ["Ga", 0.6667, 0.3333, 0.3817], ["Ga", 0.8333, 0.6667, 0.3817], ["Ga", 0.8333, 0.1667, 0.3817], ["N", 0.1667, 0.6667, 0.3679], ["N", 0.3333, 1.0, 0.3679], ["N", 0.1667, 0.1667, 0.3679], ["N", 0.3333, 0.5, 0.3679], ["N", 0.5, 0.8333, 0.3679], ["N", 0.5, 0.3333, 0.3679], ["N", 0.6667, 0.6667, 0.3679], ["N", 0.8333, 1.0, 0.3679], ["N", 0.6667, 0.1667, 0.3679], ["N", 0.8333, 0.5, 0.3679], ["N", 0.0, 0.8333, 0.3679], ["N", 1.0, 0.3333, 0.3679], ["H", 0.3333, 1.0, 0.3459], ["H", 0.1667, 0.1667, 0.3459], ["H", 0.3333, 0.5, 0.3459], ["H", 0.5, 0.8333, 0.3459], ["H", 0.6667, 0.6667, 0.3459], ["H", 0.6667, 0.1667, 0.3459], ["H", 0.8333, 0.5, 0.3459], ["H", 0.0, 0.8333, 0.3459], ["H", 1.0, 0.3333, 0.3459], ["Ga", 0.9977, 0.497, 0.0001], ["Ga", 0.1677, 0.8339, 0.0001], ["Ga", 0.0013, 0.9984, 0.0], ["Ga", 0.1644, 0.3308, 0.9997], ["Ga", 0.3354, 0.6694, 0.0005], ["Ga", 0.3337, 0.1696, 0.9996], ["Ga", 0.5017, 0.501, 0.0006], ["Ga", 0.6715, 0.8367, 0.0007], ["Ga", 0.5064, 0.0071, 0.0003], ["Ga", 0.6682, 0.3383, 0.9992], ["Ga", 0.8364, 0.6658, 0.9996], ["Ga", 0.8367, 0.1688, 0.9979], ["N", 0.1669, 0.6655, 0.0133], ["N", 0.3364, 0.0031, 0.0132], ["N", 0.1667, 0.166, 0.014], ["N", 0.3326, 0.5005, 0.013], ["N", 0.503, 0.8373, 0.0139], ["N", 0.5004, 0.3345, 0.0139], ["N", 0.6698, 0.6678, 0.0137], ["N", 0.8368, 0.0037, 0.0134], ["N", 0.6722, 0.172, 0.0128], ["N", 0.8342, 0.5001, 0.0145], ["N", 0.0021, 0.8335, 0.014], ["N", 0.9999, 0.3319, 0.014], ["Ga", 0.1663, 0.6662, 0.0558], ["Ga", 0.3337, 0.0008, 0.0557], ["Ga", 0.1667, 0.1665, 0.0559], ["Ga", 0.3328, 0.4997, 0.0558], ["Ga", 0.5005, 0.8341, 0.0561], ["Ga", 0.5002, 0.3333, 0.056], ["Ga", 0.6676, 0.6668, 0.0559], ["Ga", 0.8342, 0.0013, 0.0557], ["Ga", 0.6682, 0.168, 0.0555], ["Ga", 0.8333, 0.5, 0.0561], ["Ga", 0.0001, 0.8332, 0.056], ["Ga", 0.9996, 0.3327, 0.0558], ["N", 0.0, 0.5, 0.0699], ["N", 0.1667, 0.8333, 0.0699], ["N", 0.0, 0.0, 0.0699], ["N", 0.1667, 0.3333, 0.0699], ["N", 0.3333, 0.6667, 0.0699], ["N", 0.3333, 0.1667, 0.0699], ["N", 0.5, 0.5, 0.0699], ["N", 0.6667, 0.8333, 0.0699], ["N", 0.5, 0.0, 0.0699], ["N", 0.6667, 0.3333, 0.0699], ["N", 0.8333, 0.6667, 0.0699], ["N", 0.8333, 0.1667, 0.0699], ["Ga", 0.0, 0.5, 0.1122], ["Ga", 0.1667, 0.8333, 0.1122], ["Ga", 0.0, 0.0, 0.1122], ["Ga", 0.1667, 0.3333, 0.1122], ["Ga", 0.3333, 0.6667, 0.1122], ["Ga", 0.3333, 0.1667, 0.1122], ["Ga", 0.5, 0.5, 0.1122], ["Ga", 0.6667, 0.8333, 0.1122], ["Ga", 0.5, 0.0, 0.1122], ["Ga", 0.6667, 0.3333, 0.1122], ["Ga", 0.8333, 0.6667, 0.1122], ["Ga", 0.8333, 0.1667, 0.1122], ["N", 0.1667, 0.6667, 0.1261], ["N", 0.3333, 1.0, 0.1261], ["N", 0.1667, 0.1667, 0.1261], ["N", 0.3333, 0.5, 0.1261], ["N", 0.5, 0.8333, 0.1261], ["N", 0.5, 0.3333, 0.1261], ["N", 0.6667, 0.6667, 0.1261], ["N", 0.8333, 1.0, 0.1261], ["N", 0.6667, 0.1667, 0.1261], ["N", 0.8333, 0.5, 0.1261], ["N", 0.0, 0.8333, 0.1261], ["N", 1.0, 0.3333, 0.1261], ["Ga", 0.1667, 0.6667, 0.1683], ["Ga", 0.3333, 1.0, 0.1683], ["Ga", 0.1667, 0.1667, 0.1683], ["Ga", 0.3333, 0.5, 0.1683], ["Ga", 0.5, 0.8333, 0.1683], ["Ga", 0.5, 0.3333, 0.1683], ["Ga", 0.6667, 0.6667, 0.1683], ["Ga", 0.8333, 1.0, 0.1683], ["Ga", 0.6667, 0.1667, 0.1683], ["Ga", 0.8333, 0.5, 0.1683], ["Ga", 0.0, 0.8333, 0.1683], ["Ga", 1.0, 0.3333, 0.1683], ["N", 0.0, 0.5, 0.1822], ["N", 0.1667, 0.8333, 0.1822], ["N", 0.0, 0.0, 0.1822], ["N", 0.1667, 0.3333, 0.1822], ["N", 0.3333, 0.6667, 0.1822], ["N", 0.3333, 0.1667, 0.1822], ["N", 0.5, 0.5, 0.1822], ["N", 0.6667, 0.8333, 0.1822], ["N", 0.5, 0.0, 0.1822], ["N", 0.6667, 0.3333, 0.1822], ["N", 0.8333, 0.6667, 0.1822], ["N", 0.8333, 0.1667, 0.1822], ["Ga", 0.0, 0.5, 0.2244], ["Ga", 0.1667, 0.8333, 0.2244], ["Ga", 0.0, 0.0, 0.2244], ["Ga", 0.1667, 0.3333, 0.2244], ["Ga", 0.3333, 0.6667, 0.2244], ["Ga", 0.3333, 0.1667, 0.2244], ["Ga", 0.5, 0.5, 0.2244], ["Ga", 0.6667, 0.8333, 0.2244], ["Ga", 0.5, 0.0, 0.2244], ["Ga", 0.6667, 0.3333, 0.2244], ["Ga", 0.8333, 0.6667, 0.2244], ["Ga", 0.8333, 0.1667, 0.2244], ["N", 0.1667, 0.6667, 0.2383], ["N", 0.3333, 1.0, 0.2383], ["N", 0.1667, 0.1667, 0.2383], ["N", 0.3333, 0.5, 0.2383], ["N", 0.5, 0.8333, 0.2383], ["N", 0.5, 0.3333, 0.2383], ["N", 0.6667, 0.6667, 0.2383], ["N", 0.8333, 1.0, 0.2383], ["N", 0.6667, 0.1667, 0.2383], ["N", 0.8333, 0.5, 0.2383], ["N", 0.0, 0.8333, 0.2383], ["N", 1.0, 0.3333, 0.2383], ["H", 0.3333, 1.0, 0.2603], ["H", 0.1667, 0.1667, 0.2603], ["H", 0.3333, 0.5, 0.2603], ["H", 0.5, 0.8333, 0.2603], ["H", 0.6667, 0.6667, 0.2603], ["H", 0.6667, 0.1667, 0.2603], ["H", 0.8333, 0.5, 0.2603], ["H", 0.0, 0.8333, 0.2603], ["H", 1.0, 0.3333, 0.2603], ["O", 0.838, 0.3306, 0.6888], ["Ga", 0.3497, 0.8546, 0.9466], ["Ga", 0.9964, 0.8335, 0.6684], ["O", 0.2138, 0.3098, 0.8554], ["O", 0.2973, 0.0544, 0.8605], ["O", 0.5221, 0.9979, 0.7399], ["O", 0.6757, 0.2641, 0.7469], ["O", 0.9688, 0.4593, 0.9612], ["O", 0.3045, 0.6507, 0.6458], ["O", 0.3366, 0.8507, 0.9066], ["O", 0.8611, 0.1798, 0.7443], ["O", 0.7768, 0.4056, 0.8558], ["O", 0.3141, 0.8251, 0.6937], ["O", 0.0109, 0.8554, 0.7973], ["O", 0.8462, 0.8185, 0.9124], ["O", 0.821, 0.694, 0.8515], ["Sc", 0.177, 0.9511, 0.8271], ["O", 0.0053, 0.988, 0.9598], ["O", 0.5226, 0.6715, 0.9079], ["Ga", 0.1779, 0.6713, 0.6723], ["Sc", 0.1544, 0.1346, 0.8812], ["O", 0.3297, 0.3631, 0.6917], ["O", 0.607, 0.973, 0.7929], ["Ga", 0.6892, 0.3396, 0.8905], ["O", 0.6853, 0.676, 0.7873], ["Ga", 0.2041, 0.2813, 0.8172], ["Sc", 0.666, 0.1312, 0.6705], ["O", 0.6802, 0.4829, 0.6938], ["O", 0.1876, 0.0169, 0.914], ["O", 0.6852, 0.9755, 0.695], ["O", 0.8677, 0.8612, 0.6936], ["Ga", 0.5427, 0.8431, 0.7257], ["O", 0.5158, 0.522, 0.861], ["Ga", 0.1549, 0.9776, 0.7331], ["O", 0.7996, 0.313, 0.9169], ["O", 0.4496, 0.886, 0.8493], ["Ga", 0.9147, 0.5975, 0.8454], ["Ga", 0.4996, 0.1782, 0.7305], ["O", 0.5859, 0.4128, 0.8038], ["O", 0.8596, 0.6697, 0.6468], ["Ga", 0.8324, 0.5039, 0.6678], ["O", 0.1359, 0.31, 0.6445], ["O", 0.3151, 0.6156, 0.8692], ["O", 0.1078, 0.4469, 0.9092], ["Ga", 0.8493, 0.8772, 0.8435], ["O", 0.3286, 0.2007, 0.9602], ["Sc", 0.5025, 0.3388, 0.6699], ["O", 0.4898, 0.1548, 0.6912], ["Ga", 0.3444, 0.4629, 0.8795], ["O", 0.0357, 0.2061, 0.6978], ["Sc", 0.1479, 0.6237, 0.8949], ["O", 0.6654, 0.9921, 0.9108], ["Ga", 0.8426, 0.3257, 0.7278], ["O", 0.4998, 0.5144, 0.9604], ["O", 0.0347, 0.9924, 0.8506], ["O", 0.6157, 0.78, 0.6445], ["O", 0.3313, 0.3267, 0.9067], ["Ga", 0.6975, 0.8206, 0.6787], ["O", 0.8291, 0.9402, 0.8074], ["Ga", 0.0011, 0.3392, 0.6655], ["O", 0.2246, 0.1268, 0.8039], ["O", 0.8315, 0.1591, 0.9564], ["Ga", 0.6554, 0.8324, 0.7877], ["O", 0.994, 0.4965, 0.6468], ["Sc", 0.532, 0.8355, 0.883], ["Ga", 0.664, 0.134, 0.9329], ["O", 0.3316, 0.0727, 0.751], ["O", 0.8682, 0.6598, 0.9609], ["O", 0.1328, 0.8054, 0.7443], ["Sc", 0.6886, 0.6589, 0.8876], ["Sc", 0.1599, 0.1639, 0.6681], ["O", 0.3577, 0.4141, 0.7964], ["Ga", 0.0073, 0.026, 0.7889], ["O", 0.1777, 0.5335, 0.8008], ["O", 0.9838, 0.4806, 0.7445], ["O", 0.8322, 0.632, 0.7463], ["O", 0.6728, 0.3456, 0.6467], ["Ga", 0.0018, 0.3332, 0.9384], ["O", 0.8801, 0.5557, 0.8061], ["Ga", 0.1568, 0.1566, 0.9419], ["Sc", 0.2832, 0.6896, 0.8312], ["Sc", 0.7166, 0.3476, 0.8134], ["O", 0.6762, 0.8337, 0.9609], ["O", 0.5252, 0.1618, 0.8046], ["O", 0.1027, 0.6734, 0.8527], ["Sc", 0.8757, 0.0243, 0.7225], ["O", 0.9854, 0.6362, 0.9129], ["Sc", 0.4884, 0.3535, 0.9354], ["Ga", 0.3267, 0.5632, 0.776], ["O", 0.8365, 0.1829, 0.6461], ["Ga", 0.6958, 0.1238, 0.7683], ["O", 0.1656, 0.4934, 0.6887], ["O", 0.4966, 0.3523, 0.7427], ["Ga", 0.4832, 0.9898, 0.8172], ["O", 0.167, 0.9931, 0.6929], ["O", 0.5264, 0.1758, 0.9064], ["O", 0.1854, 0.8353, 0.9603], ["Ga", 0.9908, 0.64, 0.7308], ["O", 0.4661, 0.6888, 0.8045], ["O", 0.0224, 0.1348, 0.9125], ["Sc", 0.4227, 0.2626, 0.7835], ["O", 0.1669, 0.8332, 0.6483], ["O", 0.1293, 0.2984, 0.9605], ["O", 0.0431, 0.2103, 0.7966], ["Ga", 0.3462, 0.0247, 0.8961], ["Ga", 0.8396, 0.4964, 0.9402], ["O", 0.3661, 0.7013, 0.9597], ["O", 0.482, 0.4804, 0.6452], ["Ga", 0.3339, 0.9775, 0.672], ["Sc", 0.6355, 0.545, 0.7294], ["O", 0.5455, 0.6838, 0.7026], ["Sc", 0.3914, 0.5612, 0.6699], ["O", 0.2978, 0.8674, 0.8031], ["O", 0.6885, 0.8286, 0.8633], ["O", 0.201, 0.4123, 0.7514], ["Sc", 0.5407, 0.5525, 0.8187], ["O", 0.4933, 0.0158, 0.6464], ["O", 0.9978, 0.6531, 0.6907], ["O", 0.3329, 0.1688, 0.6475], ["O", 0.8213, 0.2698, 0.794], ["O", 0.5096, 0.0172, 0.9592], ["Ga", 0.5182, 0.6798, 0.9466], ["Ga", 0.8581, 0.6869, 0.7855], ["Sc", 0.0196, 0.3668, 0.7789], ["Sc", 0.8313, 0.975, 0.9302], ["O", 0.0264, 0.0208, 0.7482], ["O", 0.6731, 0.48, 0.9092], ["O", 0.6604, 0.3561, 0.9598], ["O", 0.7021, 0.88, 0.748], ["Sc", 0.3289, 0.8671, 0.7586], ["Ga", 0.1884, 0.371, 0.7139], ["O", 0.3846, 0.7191, 0.7501], ["Sc", 0.0081, 0.814, 0.933], ["O", 0.0209, 0.9912, 0.6455]]}, "definitions": "The barrier for holes is the channel's valence edge less the insulator's, and that for electrons is the insulator's conduction edge less the channel's. By our own rule, the glass's valence edge passes over one filled level for every 20 anions, which in oxides usually puts it 0.2 to 0.7 eV under the highest, and with nitrogen can put it further. Its conduction edge passes over up to as many empty levels that are spread over fewer than ten atoms.", "run_times": ["r²SCAN and HSE06 on the channel's crystal (4 atoms): 11 s on 16 vCPUs (Intel Xeon).", "melt, quench and vibrations of the glass with PET-MAD, 6 runs (120 atoms): 2,672 to 3,173 s each on 4 vCPUs (AMD EPYC).", "r²SCAN relaxation of the glass in the DFT code, 6 runs (120 atoms): 121 to 399 s each on 16 vCPUs (AMD EPYC, Intel Xeon).", "levels of the glass in the DFT code, once with HSE06 and twice with dielectric-dependent PBE0, 6 runs (120 atoms): 369 to 924 s each on 16 vCPUs (AMD EPYC, Intel Xeon).", "melt and quench of the insulator on the channel with PET-MAD, 10 runs (302 atoms): 1,100 to 2,052 s each on 16 vCPUs (AMD EPYC, Intel Xeon).", "r²SCAN relaxation of the stack in the DFT code, 10 runs (392 atoms): 289 to 1,591 s each on 16 vCPUs (AMD EPYC, Intel Xeon)."]}